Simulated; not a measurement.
{"formula": "CaMg(AsO4)F", "space_group": "C2/c", "property": "point defect", "of": {"defect": "Li on Mg's site"}, "method": {"name": "HSE06 supercell at one k-point, with the atoms held where r²SCAN left them after a search in PBEsol, and corrected for its size", "program": "VASP 6.6.1, with our DFT code for the band gap and the permittivities, and pydefect 0.10.1 for the correction", "known_error": "Only two deep acceptors' levels were checked, which were 0.06 and 0.13 eV deeper than measured; it binds localised holes less deeply than our study in r²SCAN, by up to 2 eV in the widest gaps."}, "notes": ["Charges from +3 to −1 were calculated, in a supercell of 80 atoms whose images lie 10.0 Å apart. There, at one mean-value k-point, away from Γ, VASP relaxed 14 defect structures with PBEsol, and then, with r²SCAN, the best at each charge that the defect held. A relaxation stops, often at its first step in the second functional, once it is predicted to gain under 4 meV more in the first or 8 meV in the second, and that gain is counted. One that runs out of steps may have up to 50 meV left. The size correction (after Kumagai and Oba) uses a static permittivity of 7.9 to 15.1 by axis.", "Only the nearest neighbours are listed, so longer bonds may be left out.", "The remaining notes are on the crystal's structure and ground state.", "The gap in r²SCAN is typically 20 to 30% too narrow, by our tests."], "caution": "Some of these results are doubtful; see the notes after them.", "structure": {"cell": {"a": 6.698, "b": 8.944, "c": 7.066, "beta": 113.42}, "sites": [["Ca", "4e", 0, 0.3322, 0.25], ["Mg", "4a", 0, 0, 0], ["As", "4e", 0, 0.6787, 0.25], ["O", "8f", 0.1133, 0.2151, 0.6203], ["O", "8f", 0.179, 0.438, 0.9231], ["F", "4e", 0, 0.0818, 0.25]], "relaxed_in": "r²SCAN", "starting_structure": "a measured one from the Crystallography Open Database"}, "values": {"host_band_gap_eV": 6.32, "stable_charges": null, "transition_levels": [{"charges": "+2/-1", "above_valence_band_eV": null, "below_conduction_band_eV": null}]}, "ground_state": {"method": "r²SCAN", "program": "our DFT code", "energy_above_hull_meV_per_atom": 0, "magnetic_order": "none"}, "notes_on_the_results": {"notes": ["VASP then ran HSE06 on five of the defect's structures and on the perfect cell, with the atoms held. Those are the states that were stable in r²SCAN or might become so, and the hybrid hasn't tested any other charge. The valence-band top is the perfect cell's highest level, moved by r²SCAN's step from its k-point to the true top, and the gap of 6.3 eV is HSE06's by our DFT code.", "The study in r²SCAN has these doubts. The closed shell at a charge of +1 came out unstable beside a stable open one, from whose structure it wasn't started. So a lower form or spin of it may have been missed, and its energy and levels aren't settled. By this method a hole also traps itself in the perfect crystal, by 1.13 eV, so no more than the rest of its depth binds it to the defect. The hybrid ran only on its structures, so a level beside a charge of +1 isn't settled here either.", "As the Fermi level rises through the gap, the defect's charge seems to go from +2 to −1. (+2/−1) isn't settled, and came out 1.03 eV above the valence-band top and 5.28 eV below the conduction-band bottom. It takes more than one electron at once (negative U), and there the charge +1 lies 0.43 eV higher and 0 lies 0.04 eV higher.", "Counting from the valence-band top, the study from r²SCAN's energies, in the same gap, has (+2/0) unsettled at 0.54 eV; (0/−1) at 1.83 eV. That study's energy at a charge of 0 isn't plain r²SCAN's, whose self-interaction tends to spread a carrier. The trapped hole's energy is taken from its orbital, as calculated in the same structure without that carrier. Not all of that study's levels are settled.", "At a charge of −1, it has 2 F at 1.86 Å and 4 O at 2.14 to 2.21 Å, where Mg had 2 F at 1.91 Å and 4 O at 2.07 to 2.12 Å. At a charge of +2, with one unpaired electron and 92% of the atoms' spin on two O, it has 1 F at 1.76 Å and 3 O at 1.98 to 2.17 Å, where Mg had 2 F at 1.91 Å and 4 O at 2.07 to 2.12 Å (of which 1 O is now 3.07 Å away and 1 F is now 2.47 Å away), and lies 0.3 Å off the site, and one F atom has moved 3.2 Å off its site.", "At a charge of +2, HSE06 leaves a force of 1.5 eV/Å, net of any in the perfect cell, on an atom, so that state might gain up to some tenths of an eV by relaxing. With self-interaction taken out, the study in r²SCAN traps a hole 1.83 eV from the valence-band top, at a charge of 0. Methods can differ by half an eV or more on such a carrier, even on one structure.", "HSE06 often makes so wide a gap too narrow, by a few tenths of an eV or, in the widest, by over 2 eV, so levels may lie further from one edge or both than is given, and one just inside the true gap may be missed."]}, "run_times": {"this_property": ["Our DFT code, r²SCAN single point (16 atoms, 48 k-points): 9 s on 4 vCPUs (AMD EPYC).", "Our DFT code, HSE06 single point (16 atoms, 30 k-points): 32 s on 16 vCPUs (AMD EPYC).", "Our DFT code, r²SCAN single point with band energies (16 atoms, 120 k-points, bands at 4 k-points): 16 s on 4 vCPUs (AMD EPYC).", "Our DFT code, r²SCAN DFPT Γ-point phonons, permittivity and Born charges with their ground state (16 atoms, 48 k-points, further k-points of its own for the field's response): 23 s on 16 vCPUs (AMD EPYC).", "pydefect, finite-size charge corrections, 29 runs: 2 to 3 s each on 4 vCPUs, summing to 71 s.", "Its runs, timed or not, include those on the perfect crystal, and the semilocal search for the defect's structures."]}}